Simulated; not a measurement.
{"formula": "K2CuAs", "space_group": "Cmcm", "property": "band gap", "method": {"name": "HSE06, without phonons or spin–orbit coupling, but for the values that name the coupling", "program": "dft", "known_error": "In our tests on 80 compounds of Cu or Ag, HSE06 missed the measured gap by 0.35 eV on average, and was usually too narrow."}, "notes": ["Coordinates of k are in the reciprocal axes of the conventional cell."], "structure": {"cell": {"a": 9.944, "b": 7.527, "c": 5.786}, "sites": [["K", "8g", 0.169, 0.3544, 0.25], ["Cu", "4a", 0, 0, 0], ["As", "4c", 0, 0.7589, 0.25]], "relaxed_in": "r²SCAN+rVV10", "starting_structure": "a calculated one from the Materials Project"}, "values": {"band_gap_eV": 1.88, "gap_type": "indirect", "valence_top_at": "zone-boundary point k = (1, 0, 0)", "conduction_bottom_at": "Γ", "least_direct_gap_eV": 2.02, "least_direct_gap_at": "Γ", "band_gap_with_spin_orbit_eV": 1.87}, "ground_state": {"method": "r²SCAN+rVV10", "program": "dft", "energy_above_hull_meV_per_atom": 0, "band_gap_eV": 1.33, "magnetic_order": "none"}, "notes_on_the_results": {"notes": ["The gap with spin–orbit coupling is HSE06's, less the 0.01 eV that the coupling takes from the gap in r²SCAN on this structure."]}, "run_times": {"this_property": ["HSE06 single point with band energies (8 atoms, 105 k-points, bands at 6 k-points): 35 s on 16 vCPUs (AMD EPYC).", "r²SCAN single point, 2 runs (8 atoms): 8 s (48 k-points) and 16 s (180 k-points) on 4 vCPUs (AMD EPYC).", "r²SCAN single point with band energies, 2 runs (8 atoms, 48 k-points): 8 s (bands at 8 k-points) and 15 s (bands at 70 k-points) on 4 vCPUs (AMD EPYC).", "r²SCAN+SOC single point with band energies (8 atoms, 48 k-points, with a search for the band edges over many further k-points): 12 s on 16 vCPUs (AMD EPYC).", "Together these used 16 vCPU-minutes.", "Of these, the runs added for a study of the band edges with spin–orbit coupling (methods run: r²SCAN, r²SCAN+SOC) used 6.3 vCPU-minutes.", "A calculation may also rest on runs that weren't added for it."]}}